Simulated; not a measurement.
{"formula": "Li4GeS4", "space_group": "Pnma", "property": "relaxed structure and ground state", "method": {"name": "r²SCAN", "program": "VASP 6.6.1", "in_general": "The crystal is relaxed with density functional theory in VASP, a plane-wave PAW code, using r²SCAN, a meta-GGA functional, with spin. DFT starts from a learned potential's guess (PET-MAD or PET-OMat) where that lies near the starting structure, and from the starting structure too where the guess goes far. A few collinear magnetic orders are tried wherever a moment survives, and the relaxation keeps the starting symmetry unless such an order lowers it. All this is at 0 K, for perfectly ordered crystals, without zero-point energy, spin–orbit coupling, a Hubbard U or long-range dispersion forces. VASP gives the energies, forces and stresses, and our own optimiser moves the atoms and the cell, with the stress corrected for the finite cutoff."}, "values": {"volume_Å3_per_atom": 18.69, "density_g_per_cm3": 2.26, "formation_energy_eV_per_atom": -1.213, "cohesive_energy_eV_per_atom": 3.65, "band_gap_eV": 2.95, "least_direct_gap_eV": 3.03, "magnetic_order": "none"}, "structure": {"cell": {"a": 14.066, "b": 7.741, "c": 6.178}, "sites": [["Li", "4a", 0, 0, 0], ["Li", "4c", 0.0868, 0.25, 0.3731], ["Li", "8d", 0.1783, 0.5012, 0.814], ["Ge", "4c", 0.4113, 0.25, 0.8511], ["S", "4c", 0.0623, 0.25, 0.768], ["S", "4c", 0.4137, 0.25, 0.2092], ["S", "8d", 0.156, 0.5137, 0.2186]], "relaxed_in": "r²SCAN", "starting_structure": "a measured one from the Crystallography Open Database", "before_relaxation": {"space_group": "Pnma", "cell": {"a": 14.034, "b": 7.755, "c": 6.15}, "sites": [["Li", "4a", 0, 0, 0], ["Li", "4c", 0.0873, 0.25, 0.3685], ["Li", "8d", 0.1768, 0.5027, 0.8003], ["Ge", "4c", 0.4108, 0.25, 0.8506], ["S", "4c", 0.061, 0.25, 0.7685], ["S", "4c", 0.4129, 0.25, 0.2034], ["S", "8d", 0.1572, 0.5149, 0.2242]]}}, "measured": ["Measured at an unlisted temperature: a = 14.034 Å, b = 7.755 Å and c = 6.150 Å (Solid State Ionics 154, 789, 2002; COD 1531922). The relaxed volume is 0.5% larger. In the measured cell, the relaxed fractional coordinates put every atom within 0.09 Å of its measured place."], "notes_on_the_results": {"notes": ["Relaxed Li₄GeS₄: space group Pnma, 36 atoms in the primitive cell, 18.69 Å³ per atom, 2.26 g/cm³", "Neighbours: Li1 has 6 S (2 at 2.56, 2 at 2.58 and 2 at 2.91 Å) and 2 Li at 2.76 Å [LiS₆ octahedron, uneven bonds, angles 87 to 93°]. Li2 and Li3 have 4 S at 2.41 to 2.55 Å [LiS₄, with angles of 93 to 124°]. Ge has 4 S (1 at 2.21, 2 at 2.22 and 1 at 2.25 Å) [GeS₄ tetrahedron]. S1 has 1 Ge at 2.25 Å and 5 Li (1 at 2.46, 2 at 2.55 and 2 at 2.56 Å). S2 has 1 Ge at 2.21 Å and 5 Li (2 at 2.41, 1 at 2.49 and 2 at 2.91 Å). S3 has 1 Ge at 2.22 Å and 4 Li at 2.41 to 2.58 Å. The shortest Li–Ge distance is 3.00 Å.", "Formation energy: −1.213 eV per atom, from bcc Li (space group Im-3m), Ge (space group Fd-3m) and orthorhombic S₈ (space group Fddd).", "Magnetism: no moments survive from a start with parallel spins.", "Band gap (r²SCAN): 2.95 eV, indirect, from Γ to a point near k = (0, 0, 0.33). The least direct gap is 3.03 eV, at Γ. Here k is in the reciprocal axes of the conventional cell."]}, "run_times": {"this_calculation": ["The learned potential PET-MAD, first guess at the structure, which DFT may not use (36 atoms): 14 s on 4 vCPUs (Intel Xeon).", "VASP, r²SCAN single point (36 atoms, 8 k-points, spin-polarised, light settings): 13 min on 4 vCPUs (AMD EPYC).", "VASP, r²SCAN single point (36 atoms, 36 k-points): 5.0 min on 16 vCPUs (AMD EPYC).", "The learned potential PET-OMat, finite-difference Hessian to precondition DFT's relaxation (36 atoms): 8 s on 4 vCPUs (Intel Xeon).", "VASP, r²SCAN relaxation (36 atoms, 8 k-points, 3 steps): 7.1 min on 16 vCPUs (AMD EPYC).", "VASP, r²SCAN single point with band energies (36 atoms, 18 k-points, bands at 62 k-points): 14 min on 16 vCPUs (Intel Xeon).", "Together these used 7.8 vCPU-hours."]}}